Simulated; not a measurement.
{"material": "I4/mcm Fe₂B(101) on Im-3m Cr(100)", "family": "joints between two conductors", "design": {"substrate": "Cr", "film": "Fe2B", "fit": 1}, "method": "Our DFT code. r²SCAN+rVV10 with PAW at 480 eV and a dipole correction, on two stoichiometric slabs that meet at one interface, in vacuum. Each slab is about 12 Å thick. The learned potential PET-MAD, with D3, thins the strained film, relaxes each slab's far face, and searches the placings of a few stored endings. It moves a magnetic metal, and some other magnets, only as a whole, and those thin as a usual metal does. For up to three pairs of endings, DFT then relaxes up to 6 Å on each side of the interface, with the rest of the film rigid, and the same atoms of each slab alone. The values are those of the pair with the highest work of separation less the cost of its two cuts, which is the potential's less what the bare slabs gain in DFT. The crystals were relaxed once beforehand in VASP's r²SCAN+rVV10, and PET-MAD ranked their faces.", "check_against_measurements": {"summary": "The works were compared with published values for 30 pairs. The 6 pairs of solid elements, whose values rest on estimated surface energies, were 0.27 J/m² off (root mean square), but the 24 of a metal on a carbide, nitride or boride, mostly measured as liquid drops and then raised by 28% (the median by which the solid metals' calculated surface energies exceed their liquids' measured surface tensions), were 1.3 J/m² too high on average, and their differences hardly beat predicting none (1.15 against 1.26 J/m²). The work functions of 41 faces, nearly all of elements, were 0.31 eV off, and 0.11 eV too low on average. Works between other compounds, and the distance, are unchecked. About a fifth of the library was added after this comparison: most of its magnets, ordered alloys and semimetals, every crystal of over 24 atoms, and those with Pr, Nd or a noble gas.", "properties": {"work of separation": {"bar": "missed, with an error in a change of 1.18 J/m², against a bar of 0.45 and 1.44 for predicting no change", "least_change_taken_as_resolved": "1.45 J/m²"}, "contact potential": {"bar": "missed, with an error in a change of 0.41 eV, against a bar of 0.30 and 0.82 for predicting no change", "least_change_taken_as_resolved": "0.45 eV"}}}, "no_result": "The electrons did not reach self-consistency.", "run_times": ["structure search with the learned potential PET-MAD and D3 (148 atoms): 141 s on 16 vCPUs (AMD EPYC).", "a step, with no result: 7,672 s on 60 vCPUs (Intel Xeon).", "r²SCAN+rVV10 relaxation of a slab in our DFT code, 2 runs (64 to 84 atoms): 180 to 564 s each on 16 vCPUs (AMD EPYC, Intel Xeon).", "r²SCAN+rVV10 single point of a slab in our DFT code, 2 runs (64 to 84 atoms): 224 to 495 s each on 16 vCPUs (Intel Xeon).", "r²SCAN+rVV10 relaxation of a slab in our DFT code, with no result as it passed its time limit: 36,004 s on 16 vCPUs (Intel Xeon)."]}